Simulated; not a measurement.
{"material": "amorphous Al₇₅Si₁₈Y₇ oxide", "family": "silicate glasses and oxynitrides", "design": {"base": "Al", "second": "Si", "second_percent": 18, "third": "Y", "third_percent": 7, "fourth": null, "fourth_percent": 0, "nitrogen": 0}, "nominal_atomic_percent": {"Al": 28.96, "O": 61.39, "Si": 6.95, "Y": 2.7}, "method": "One cell of this glass, which learned potentials quenched from the melt and DFT then relaxed. One cell's values scatter about the glass's. Springs kept the hot anions from pairing. So fast a quench leaves more disorder than a real glass has, and the composition may really crystallise or unmix. VASP then calculated the cells in r²SCAN+rVV10 at one k-point, without spin. A cell counts as relaxed if no force is over 0.15 eV/Å. A learned potential proposes how the ions follow a strain or a field, and directions in which it slides are pinned. That can leave one cell's modulus a fifth too high. The moduli are Voigt's averages, an upper bound. Neighbours are counted within 1.32 times the cation's usual distance to its three nearest anions, and their means are over the cations. The mean bond length averages each kind of bond's median. The formation energy is from the elements' crystals and molecules, whose runs had their own cutoff and k-meshes, with no correction. The electrons' responses are plain r²SCAN's. The spectrum is of independent electrons on a finer mesh, with the empty bands raised by HSE06's shift. Tauc's line is fitted where α is 30,000 to 200,000 per cm, and no gap is given where it ends well below the cells' lowest transitions. The index is at 633 nm, from ε∞ in a finite field, with that spectrum's dispersion.", "check_against_measurements": {"summary": "Against measurements on dense films and bulk glasses of oxides and oxynitrides, this method's mean error, and its root-mean-square error in a change, were: density 1% low and 5% (45 cases); Young's modulus 18% low and 21% (29 cases); index 1% high and 3% (34 cases); dielectric constant κ 3% low and 37% (76 cases); Tauc gap 13% low and 23% (31 cases, and 1 with no value). Over amorphous materials of all sorts, they were 1% high and 2% for 50 bond lengths, and 1% high and 13% for 53 coordination numbers. No formation energy or thermal conductivity was compared.", "properties": {"density": {"bar": "met", "least_change_taken_as_resolved": "12%"}, "Young's modulus": {"bar": "missed, with an error in a change of 21% (23% among films), against a bar of 11% and 64% for predicting no change", "least_change_taken_as_resolved": "26%"}, "refractive index": {"bar": "missed, with an error in a change of 4.1% among films, against a bar of 3.5% and 19% for predicting no change", "least_change_taken_as_resolved": "7%"}, "dielectric constant κ": {"bar": "missed, with an error in a change of 37% (45% among films), against a bar of 15% and 90% for predicting no change", "least_change_taken_as_resolved": "45%"}, "Tauc gap": {"bar": "missed, with an error in a change of 23%, against a bar of 9% and 39% for predicting no change", "least_change_taken_as_resolved": "26%"}, "mean bond length": {"bar": "missed, with an error in a change of 2.7% among films, against a bar of 2% and 22% for predicting no change", "least_change_taken_as_resolved": "4%"}, "mean coordination number": {"bar": "missed, with an error in a change of 13% (15% among films), against a bar of 10% and 69% for predicting no change", "least_change_taken_as_resolved": "17%"}}}, "atoms_in_the_cell": {"Al": 29, "O": 62, "Si": 7, "Y": 3}, "density_g_per_cm3": 3.119, "youngs_modulus_gpa": 127.818, "mean_coordination": 4.462, "mean_bond_length_angstrom": 1.828, "formation_energy_ev_per_atom": -3.203, "bulk_modulus_gpa": 105.357, "shear_modulus_gpa": 49.244, "failures": [], "structure_from_the_learned_potential": {"cubic_cell_side_angstrom": 10.613, "positions_angstrom": {"Al": [[4.879, 8.442, 0.081], [2.07, 4.764, 5.055], [10.189, 1.185, 2.484], [7.386, 2.761, 6.996], [2.361, 7.213, 9.833], [7.301, 4.098, 4.654], [7.391, 7.262, 1.295], [9.265, 5.464, 2.577], [2.463, 6.686, 2.565], [0.732, 5.078, 10.577], [5.523, 10.441, 5.423], [8.359, 7.675, 8.751], [6.8, 6.23, 6.22], [5.745, 0.7, 0.693], [6.028, 9.733, 2.846], [10.066, 3.985, 5.523], [4.25, 7.784, 4.891], [6.661, 10.423, 8.493], [2.88, 7.014, 7.309], [6.586, 4.117, 1.677], [10.563, 0.275, 10.024], [2.109, 1.568, 8.396], [1.15, 3.856, 2.31], [10.185, 7.88, 0.809], [5.481, 8.038, 7.856], [2.135, 10.019, 0.403], [4.671, 4.956, 3.704], [2.37, 4.268, 8.101], [3.73, 4.847, 0.605]], "O": [[7.018, 10.576, 4.391], [0.789, 6.833, 0.184], [1.869, 10.246, 4.56], [9.586, 1.131, 0.704], [2.115, 4.032, 0.857], [6.317, 0.92, 2.363], [4.656, 1.258, 5.177], [8.614, 7.677, 10.54], [1.683, 8.189, 2.738], [9.696, 7.35, 7.709], [6.754, 3.196, 3.184], [10.492, 10.093, 2.906], [6.957, 6.996, 7.954], [10.318, 0.164, 8.31], [2.302, 0.0, 2.001], [6.17, 5.434, 4.469], [5.711, 9.177, 9.321], [7.325, 2.363, 5.25], [1.008, 3.021, 8.277], [10.122, 4.759, 9.316], [2.862, 8.039, 5.9], [0.008, 7.971, 5.237], [7.645, 5.529, 1.844], [9.135, 2.359, 9.299], [4.824, 4.244, 10.004], [5.305, 7.219, 6.176], [5.844, 7.127, 0.58], [4.091, 7.16, 8.583], [5.754, 9.763, 7.017], [9.565, 7.223, 2.369], [2.634, 5.315, 6.708], [0.889, 2.249, 2.86], [7.765, 0.988, 7.487], [3.426, 2.829, 8.361], [2.208, 5.374, 9.396], [7.212, 0.652, 10.181], [9.531, 10.157, 5.965], [4.704, 1.587, 10.248], [7.278, 4.523, 6.458], [0.363, 9.423, 0.275], [2.185, 0.729, 6.932], [7.316, 8.572, 2.535], [10.345, 4.571, 1.497], [3.83, 6.554, 3.705], [4.935, 9.218, 4.184], [10.611, 5.541, 6.043], [8.176, 9.417, 8.325], [1.54, 5.297, 3.364], [7.381, 2.995, 0.601], [1.682, 0.77, 9.919], [6.098, 2.677, 8.216], [4.87, 4.518, 1.979], [9.039, 4.469, 4.12], [8.751, 1.527, 3.27], [8.282, 7.021, 5.475], [3.169, 6.474, 0.958], [1.066, 3.335, 5.367], [3.123, 8.755, 10.449], [5.141, 9.76, 1.257], [9.331, 3.224, 7.0], [3.511, 3.898, 4.479], [1.68, 7.881, 8.253]], "Si": [[9.799, 6.935, 6.167], [1.498, 9.732, 3.1], [4.884, 2.85, 9.23], [10.024, 3.432, 8.471], [8.99, 10.518, 7.398], [7.211, 1.591, 3.707], [8.265, 1.873, 10.563]], "Y": [[1.166, 9.386, 6.569], [8.919, 8.915, 4.102], [2.653, 1.68, 4.902]]}}, "structure_relaxed_by_dft": {"cubic_cell_side_angstrom": 10.6, "positions_angstrom": {"Al": [[4.865, 8.426, 0.081], [2.088, 4.746, 5.035], [10.163, 1.179, 2.476], [7.377, 2.751, 6.988], [2.347, 7.211, 9.82], [7.298, 4.094, 4.651], [7.374, 7.25, 1.293], [9.26, 5.456, 2.575], [2.459, 6.673, 2.563], [0.729, 5.077, 10.551], [5.525, 10.417, 5.414], [8.354, 7.664, 8.755], [6.8, 6.224, 6.215], [5.724, 0.7, 0.695], [6.02, 9.719, 2.841], [10.062, 3.964, 5.51], [4.246, 7.77, 4.887], [6.652, 10.406, 8.487], [2.868, 7.011, 7.297], [6.572, 4.121, 1.674], [10.551, 0.276, 10.012], [2.114, 1.576, 8.394], [1.147, 3.838, 2.291], [10.177, 7.881, 0.82], [5.477, 8.023, 7.848], [2.143, 10.022, 0.407], [4.683, 4.946, 3.706], [2.352, 4.271, 8.073], [3.728, 4.845, 0.601]], "O": [[7.013, 10.551, 4.378], [0.779, 6.83, 0.178], [1.863, 10.238, 4.568], [9.572, 1.132, 0.697], [2.115, 4.029, 0.842], [6.278, 0.922, 2.368], [4.682, 1.254, 5.139], [8.6, 7.673, 10.543], [1.69, 8.18, 2.742], [9.693, 7.347, 7.716], [6.722, 3.2, 3.187], [10.48, 10.08, 2.906], [6.956, 6.983, 7.952], [10.307, 0.181, 8.301], [2.319, 0.003, 2.009], [6.177, 5.441, 4.465], [5.699, 9.161, 9.312], [7.33, 2.356, 5.244], [1.002, 3.017, 8.268], [10.092, 4.758, 9.304], [2.87, 8.046, 5.899], [0.024, 7.952, 5.241], [7.64, 5.526, 1.843], [9.106, 2.363, 9.284], [4.83, 4.244, 9.997], [5.307, 7.209, 6.168], [5.826, 7.108, 0.582], [4.081, 7.153, 8.569], [5.753, 9.743, 7.008], [9.573, 7.21, 2.378], [2.625, 5.318, 6.68], [0.881, 2.238, 2.847], [7.746, 0.98, 7.477], [3.419, 2.846, 8.346], [2.191, 5.381, 9.365], [7.192, 0.648, 10.171], [9.521, 10.146, 5.954], [4.69, 1.585, 10.226], [7.267, 4.514, 6.457], [0.369, 9.421, 0.286], [2.21, 0.731, 6.932], [7.31, 8.559, 2.529], [10.335, 4.569, 1.484], [3.817, 6.532, 3.714], [4.926, 9.2, 4.174], [10.581, 5.514, 6.063], [8.173, 9.405, 8.328], [1.544, 5.276, 3.352], [7.356, 2.993, 0.604], [1.682, 0.779, 9.912], [6.088, 2.668, 8.199], [4.858, 4.519, 1.979], [9.037, 4.461, 4.109], [8.715, 1.526, 3.235], [8.278, 7.017, 5.478], [3.159, 6.468, 0.954], [1.078, 3.326, 5.357], [3.114, 8.748, 10.434], [5.132, 9.74, 1.256], [9.32, 3.203, 6.981], [3.528, 3.881, 4.472], [1.673, 7.888, 8.242]], "Si": [[9.795, 6.922, 6.174], [1.502, 9.725, 3.102], [4.874, 2.855, 9.21], [10.002, 3.429, 8.456], [8.979, 10.508, 7.389], [7.181, 1.589, 3.704], [8.244, 1.873, 10.552]], "Y": [[1.173, 9.386, 6.57], [8.914, 8.898, 4.102], [2.668, 1.672, 4.901]]}}, "run_times": ["melt and quench on the learned potential PET-MAD-S 1.6 (with VASP's single points, to correct its pressure), 6 runs (101 atoms): 5,600 to 7,130 s each on 4 vCPUs (AMD EPYC).", "r²SCAN+rVV10 relaxation in VASP, 6 runs (101 atoms): 239 to 402 s each on 16 vCPUs (AMD EPYC).", "r²SCAN response to a field in VASP, 4 runs (101 atoms): 560 to 1,079 s each on 16 vCPUs (AMD EPYC, Intel Xeon).", "r²SCAN+rVV10 force constants in VASP, 4 runs (101 atoms): 417 to 732 s each on 16 vCPUs (AMD EPYC, Intel Xeon).", "r²SCAN+rVV10 elastic constants in VASP, 6 runs (101 atoms): 600 to 984 s each on 16 vCPUs (AMD EPYC, Intel Xeon).", "HSE06 levels in VASP, 4 runs (101 atoms): 125 to 192 s each on 16 vCPUs (AMD EPYC, Intel Xeon).", "r²SCAN optical spectrum in VASP, 4 runs (101 atoms): 335 to 570 s each on 16 vCPUs (AMD EPYC, Intel Xeon)."]}